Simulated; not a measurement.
{"formula": "CsRbAl2Br8", "space_group": "R-3", "property": "refractive index and optical absorption", "method": {"name": "r²SCAN+rVV10 by independent particles, moved to HSE06's gap, without excitons, local fields, phonons or spin–orbit coupling", "program": "dft", "known_error": "In our tests on 54 crystals with direct gaps over 1.2 eV, it missed the refractive index measured below the gap by 3% on average, while Abbe numbers were about a quarter too high, and absorption near the edge was often only half the measured."}, "notes": ["The onsets rest on HSE06's gap, which is too narrow in such halides, and leave out excitons, which lower a real edge and so take back part of that error. In our tests on five, that gap lay from 1.5 eV under the measured edge of absorption to 0.3 above it.", "The remaining notes are on the crystal's structure and ground state.", "The gap of a halide in r²SCAN+rVV10 is typically 25 to 35% too narrow, by our tests."], "caution": "Some of these results are doubtful; see the notes after them.", "values": {"refractive_index_at_long_wavelengths": 1.7, "electronic_permittivity": 2.88, "refractive_index_at_589_nm": 1.72, "refractive_index_at_589_nm_by_polarisation": {"across c": 1.73, "along c": 1.72}, "birefringence_at_long_wavelengths": 0.002, "birefringence_at_589_nm": 0.002, "abbe_number": 39, "onset_of_direct_absorption_at_1_per_μm_eV": 5.92, "onset_above_band_gap_eV": 0.23, "onset_of_direct_absorption_at_10_per_μm_eV": 6.57, "direct_absorption_at_589_nm_per_μm": 0, "efficiency_of_an_ideal_solar_cell_0.5_μm_thick_by_direct_absorption_percent": 0.0}, "structure": {"cell": {"a": 7.122, "c": 29.514}, "sites": [["Cs", "3a", 0, 0, 0], ["Rb", "3b", 0, 0, 0.5], ["Al", "6c", 0, 0, 0.258], ["Br", "6c", 0, 0, 0.3361], ["Br", "18f", -0.0003, 0.4024, 0.4354]], "relaxed_in": "r²SCAN+rVV10", "starting_structure": "a calculated one from the Alexandria database"}, "ground_state": {"method": "r²SCAN+rVV10", "program": "dft", "energy_above_hull_meV_per_atom": 7, "magnetic_order": "none"}, "notes_on_the_results": {"notes": ["Every transition is moved up by 0.63 eV, which makes the least direct gap 5.69 eV, as in HSE06. That is also its band gap.", "The transition across r²SCAN+rVV10's least direct gap, at Γ, is weak: its Kane energy 2|p|²/m is 0.80 eV, as a mean over polarisations (1.2 across c and 0.00 along c). That is summed over the 2 transitions within about 0.03 eV of the lowest. The first transition at that point whose mean Kane energy is 1 eV or more lies 0.20 eV higher.", "The polarisations' onsets lie close together: their spread, from where one reaches 1 per μm to where all do, is 0.04 eV.", "Up to 13 eV, the mean ε₂, smoothed by 0.1 eV, has peaks of 3.9 at 7.7 eV and 5.8 at 9.0 eV.", "Spin–orbit coupling, which is left out, narrows the least direct gap by 0.12 eV, and may move the onsets by as much."]}, "run_times": {"this_property": ["HSE06 single point with band energies (12 atoms, 16 k-points, bands at 2 k-points): 18 s on 16 vCPUs (Intel Xeon).", "r²SCAN+rVV10 single point with independent-particle optics (12 atoms, 49 k-points, 114 bands, k·p interpolation between the k-points): 57 s on 4 vCPUs (Intel Xeon).", "r²SCAN+rVV10 single point with independent-particle optics (12 atoms, 49 k-points, 1 k-point for the optics, 40 empty bands): 44 s on 4 vCPUs (Intel Xeon).", "Together these used 12 vCPU-minutes."]}}